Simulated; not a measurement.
{"property": "adsorption energy", "adsorbate": "SnCl4", "adsorbate_name": "tin tetrachloride", "adsorbate_formula": "Cl4Sn", "surface": "bare cubic TaN(100), distorted", "series": ["Adsorption of the compounds MCl4 on bare cubic TaN(100), distorted, changing the central atom M"], "definition": "The energy of the slab with one adsorbate, less those of the relaxed clean slab and the free adsorbate, so that a negative one means binding. It has no zero-point, thermal or spin–orbit term.", "method": "Plane-wave PAW DFT, with a dipole correction and Gaussian smearing of 0.2 eV, extrapolated to none. r²SCAN+rVV10 relaxed the slabs at a cutoff of 570 eV with a Γ-centred 3×3 mesh. rev-vdW-DF2 and vdW-DF2 each relaxed the lowest structure and its references again, with no search of its own (so a looser form may be lower in it) and with the slab scaled to its own lattice, at 510 eV (570 for vdW-DF2). The free adsorbate is in a box, at Γ with 0.01 eV of smearing. The DFT code's cutoffs are the middle of a smooth edge, and its single points have its search for lower electronic states. The slab's runs have no spin.", "slab": "The slab was cut from the bulk crystal, with 3 atomic layers. The lowest is held at the bulk's places. The best arrangements from annealing with the learned potential PET-MAD-S were at most 0.01 eV lower in DFT. Its cell has 48 Ta and 48 N, and one adsorbate on one side, which is 0.65 per nm².", "search": "The learned potential PET-MAD with D3 and another learned potential proposed poses from 208 starts and 48 further moves. DFT took a few steps in 9 trials, and went on to relax 3. The search was for the whole molecule, and didn't look for its reactions, whose products may lie much lower. Starts were put in contact, so a barrier may lie between the gas and a structure here.", "known_errors": "Against 5 measured energies of small molecules on RuO₂, IrO₂ and TiN, r²SCAN+rVV10 failed our check. It missed them by 0.47 eV on average (41% of their mean), mostly binding too strongly. The other methods' errors in the energies were 31% in rev-vdW-DF2, 17% in vdW-DF2 and 36% in RPBE. None of those adsorbates had Cl or Sn. Against the RPA on its own structures, on Cu, Ru, Mo and TiN, r²SCAN+rVV10 bound molecules more strongly by 0.42 eV on average (44%, in 38 cases), and atoms and radicals by 0.45 eV (12%, in 17). rev-vdW-DF2 did so by 21% and 13%. In 70 random cases, two searches that were at least as thorough as this one differed by over 0.05 eV in five (by up to 1.2 eV, or about 50%), and in a sixth only one of them found a minimum with the molecule whole. So a lower structure is missed in a few per cent or more. In 25 cases, 1.3 to 2 times the area moved the energy by 0.02 eV on average (1%), and 0.19 at most. On ten metallic faces two more held layers moved CO's and O's energies by 0.06 eV on average (2%), and by 0.13 at most. ", "notes": ["Real cubic TaN has vacancies. This perfect, thin slab distorts, which lifts one top N in four and lowers the energy by about 0.17 eV for each top Ta. That pattern is this cell's, not a measured one, and an adsorbate can change it.", "The energies here count from a higher, metastable form."], "doubts": ["Some of these results are doubtful; see the notes after them."], "adsorption_energy_eV": {"r²SCAN+rVV10": -6.8, "rev-vdW-DF2": -6.25, "vdW-DF2": -6.39}, "agreement": "The 3 functionals agree on the sign. They span 0.55 eV, or 8% of r²SCAN+rVV10's value.", "lower_product_from_another_start": {"about": "So in r²SCAN+rVV10 the whole adsorbate is at best metastable. The barrier to this wasn't calculated and may be high, and other products may lie lower.", "binding": "It is split into Cl2Sn (bonded to the surface's Ta) and 2 × Cl (bonded to the surface's Ta). Within the adsorbate 2 Sn–Cl bonds opened.", "energy_from_the_same_zero_eV": {"r²SCAN+rVV10": -7.15, "rev-vdW-DF2": null, "vdW-DF2": null}, "why_null": {"rev-vdW-DF2": "It didn't keep this form in that functional. It is split into ClSn (bonded to the surface's Ta) and 3 × Cl (bonded to the surface's Ta). Within the adsorbate 3 Sn–Cl bonds opened.", "vdW-DF2": "It didn't keep this form in that functional. It is split into Sn (bonded to the surface's Ta) and 4 × Cl (bonded to the surface's Ta). Within the adsorbate 4 Sn–Cl bonds opened."}}, "in_r²SCAN+rVV10": {"geometry": {"about": "A bond here is a distance within 0.4 Å of the sum of two covalent radii, or 0.3 Å with H.", "binding": "4 of its Cl are each bonded to 1 Ta of the surface; its Sn is bonded to 1 N of the surface.", "bonds_to_the_surface": {"adsorbate Cl (which had bonds to 1 Sn) to surface Ta (which had 5 N among its neighbours)": {"ang": [2.5, 2.5, 2.5, 2.5], "bond_index_ICOBI": [0.53, 0.53, 0.53, 0.53]}, "adsorbate Sn (which had bonds to 4 Cl) to surface N (which had bonds to 5 Ta)": {"ang": [2.23], "bond_index_ICOBI": [0.57]}}, "height_of_its_lowest_Cl_over_the_outermost_N_ang": 1.79, "its_most_changed_bonds_free_and_adsorbed_ang": {"Sn–Cl": [[2.295, 2.76], [2.295, 2.759], [2.295, 2.757], [2.295, 2.757]]}, "largest_move_in_the_slab_but_for_H_ang": {"N": 0.36}, "shortest_distance_to_its_periodic_images_ang": 8.59}, "parts_of_the_energy_eV": {"straining_the_slab": 0.87, "straining_the_adsorbate": 4.74, "joining_the_two_in_those_shapes": -12.41}, "rVV10's_term_within_the_whole_eV": -0.7, "bader_charges_e": {"net_on_the_adsorbate's_atoms": -1.44, "at_its_closest_bonds_before_and_after": {"adsorbate Cl (which had bonds to 1 Sn)": [-0.52, -0.68], "surface Ta (which had 5 N among its neighbours)": [1.81, 1.89], "adsorbate Sn (which had bonds to 4 Cl)": [2.08, 1.26], "surface N (which had bonds to 5 Ta)": [-1.67, -1.61]}}, "dipole_of_the_free_adsorbate_debye": 0.0, "work_function_clean_and_covered_eV": [3.35, 4.07], "d_band_centre_of_the_clean_site_from_the_fermi_level_eV": {"Ta": 0.54}, "vibrations": {"about": "Harmonic and unscaled. The slab is fixed but for atoms bonded to the adsorbate (unless 6.5 or more times as heavy as their partner), so some modes are partly the slab's. The zero-point change is with all of it fixed. The adsorbed list has only modes with over 12% of their kinetic energy on the adsorbate, so it may lack the Sn–N stretching against the surface, in which mostly the slab's lighter atom moves. Modes against the surface are rough, and those under 100 cm⁻¹ aren't listed.", "free_per_cm": [398, 396, 396, 359, 123, 122, 122], "adsorbed_per_cm": [264, 249, 248, 247, 208, 191, 178, 177, 173, 152, 150, 150, 145, 138, 113, 107, 100], "change_of_zero_point_energy_on_adsorption_eV": 0.02}, "other_relaxed_structures": [{"binding": "4 of its Cl are each bonded to 1 Ta of the surface.", "closest_bonds": ["adsorbate Cl (which had bonds to 1 Sn) to surface Ta (which had 5 N among its neighbours), 2.50 Å", "adsorbate Cl (which had bonds to 1 Sn) to surface Ta (which had 5 N among its neighbours), 2.50 Å"], "energy_from_the_same_zero_eV": -6.67}], "structure": {"about": "In Å, from the slab's nearest atom, with z along the outward normal.", "cell_ang": [[12.409, 0.0, 0.0], [0.0, 12.409, 0.0], [0.0, 0.0, 26.0]], "adsorbate": ["Sn 0.00 0.00 2.23", "Cl 1.93 1.84 1.52", "Cl -1.89 -1.88 1.52", "Cl 1.93 -1.84 1.52", "Cl -1.89 1.87 1.52"], "nearest_atoms_of_the_slab": ["N 0.00 0.00 0.00", "Ta -1.44 1.46 -0.90", "Ta -1.44 -1.46 -0.90", "Ta 1.44 1.44 -0.89", "Ta 1.44 -1.44 -0.89", "N 3.12 -3.12 -0.99", "N 3.12 3.12 -0.99", "N -3.10 -3.12 -1.01", "N -3.10 3.12 -1.01", "N 0.02 -3.13 -0.83", "N 0.02 3.13 -0.83", "N 3.13 0.00 -0.97", "N -3.16 0.00 -0.95", "Ta 4.77 -1.66 -1.04", "Ta 4.77 1.66 -1.04", "Ta -4.78 1.62 -1.06", "Ta -4.78 -1.62 -1.06", "Ta -1.43 -4.76 -1.05", "Ta -1.43 4.76 -1.05"]}}, "as_the_other_functionals_relaxed_it": {"rev-vdW-DF2": {"lattice_longer_by_percent": 0.4, "bond_from_its_Cl_to_Ta_ang": 2.5}, "vdW-DF2": {"lattice_longer_by_percent": 2.9, "bond_from_its_Cl_to_Ta_ang": 2.56, "note": "Relaxed again without the adsorbate, its slab ended 0.05 eV below its first form in this functional, and its energies count from that lower one."}}, "orbital_levels_from_the_vacuum_eV": {"about": "An empty level within 1.2 eV of the vacuum is left out.", "r²SCAN+rVV10": {"free_adsorbate": {"highest_filled": -8.68, "lowest_empty": -3.93}}}, "notes_on_the_results": {"doubts": ["It counts as whole, but has 4 Sn–Cl bonds stretched by over 18%, and so has gone part of the way to a reaction."]}, "runs_below": "They are those on the slab with its adsorbate, and any that ran out of memory. The references' had like inputs, and are left out with their warnings. The first steps were stopped after six on purpose, which the DFT code can call a failure.", "run_times": ["run in the DFT code that needed more memory, 18 runs: 106 to 496 s each on 8 vCPUs (AMD EPYC, Intel Xeon).", "relaxations with a learned potential, and not DFT (101 atoms): 43 s on one shared H100.", "search for poses with the learned potential PET-MAD-S 1.6.0 and D3 (101 atoms): 906 s on 16 vCPUs (AMD EPYC).", "r²SCAN+rVV10 first steps from several poses in the DFT code, 3 runs (101 atoms): 831 to 2,731 s each on 16 vCPUs (AMD EPYC, Intel Xeon).", "r²SCAN+rVV10 relaxation, 3 runs (101 atoms): 478 to 1,160 s each on 16 vCPUs (AMD EPYC, Intel Xeon).", "r²SCAN+rVV10 forces at displaced structures, for vibrations, in the DFT code (101 atoms): 5,724 s on 32 vCPUs (AMD EPYC).", "r²SCAN+rVV10 single point, 3 runs (101 atoms): 508 to 2,375 s each on 16 vCPUs (AMD EPYC, Intel Xeon).", "rev-vdW-DF2 relaxation, 2 runs (101 atoms): 677 to 1,198 s each on 16 vCPUs (Intel Xeon).", "rev-vdW-DF2 single point, 2 runs (101 atoms): 134 to 137 s each on 16 vCPUs (AMD EPYC, Intel Xeon).", "vdW-DF2 relaxation, 2 runs (101 atoms): 1,014 to 1,647 s each on 16 vCPUs (AMD EPYC, Intel Xeon).", "vdW-DF2 single point, 2 runs (101 atoms): 209 to 285 s each on 16 vCPUs (Intel Xeon)."]}